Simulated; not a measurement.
{"formula": "VMn2Ni9", "space_group": "P4/mmm", "property": "orbital make-up of the electronic states", "method": {"name": "r²SCAN, with Löwdin's projections of the states", "program": "our DFT code", "known_error": "In our tests on 61 crystals, our DFT code and VASP agreed within 0.05 eV on a centre and 1 point on a share nine times in ten, but another choice of orbitals often changes a share by 10 to 60% of itself, and typically moves a centre by 0.1 eV, or by 0.3 for an early metal's d and 0.7 for a metal's p."}, "notes": ["Our DFT code projects the states on free atoms' orbitals, made orthogonal by Löwdin's method, and our own script averages over energy, so counts and shares are approximate.", "A shell's centre is the mean energy of the middle 80% of its filled states, over all its element's atoms, and its marks are the means around their 10% and 90% points. Its count includes its share of the bonds, so a formally empty shell has one too.", "Energies are from the Fermi level, and states are counted down to −12 eV, or −17 for V 3d. A shell may have gaps between its marks, so its centre is a mean and needn't be a level. Weight in a distant band can pull a mark far out, and the centre too.", "Densities of states are of both spins, and are converged to about 5%, except beside narrow peaks and in dips. Those at the Fermi level are averaged over about 0.1 eV, so beside a steep edge they take in its tail.", "The rest of the states lies in shells that aren't named, such as most elements' outer s, or in no orbital, as between the atoms. Most metals' empty p shells aren't projected on, so their neighbours' counts and shares take in part of that weight.", "The remaining notes are on the crystal's structure and ground state.", "r²SCAN can give a metal moments that are too large, or that the real one lacks, and can choose the wrong order."], "caution": "The crystal's structure or ground state is in some doubt; see the notes after the results.", "structure": {"cell": {"a": 3.537, "c": 10.643}, "sites": [["V", "1a", 0, 0, 0], ["Mn", "2g", 0, 0, 0.3345], ["Ni", "1c", 0.5, 0.5, 0], ["Ni", "2e", 0, 0.5, 0.5], ["Ni", "2h", 0.5, 0.5, 0.3302], ["Ni", "4i", 0, 0.5, 0.1616]], "relaxed_in": "r²SCAN", "starting_structure": "a calculated one from the Alexandria database"}, "values": {"filled_shells": {"V 3d": {"electrons_per_atom": 4.0, "centre_eV": -2.75, "lower_mark_eV": -4.8, "upper_mark_eV": -0.6}, "Mn 3d": {"electrons_per_atom": 5.7, "centre_eV": -2.65, "lower_mark_eV": -4.7, "upper_mark_eV": -0.8}, "Ni 3d": {"electrons_per_atom": 8.8, "centre_eV": -2.26, "lower_mark_eV": -4.1, "upper_mark_eV": -0.8}}, "states_at_the_fermi_level_per_eV_per_atom": 0.53, "mean_states_per_eV_per_atom_in_ranges_from_the_fermi_level": {"−1.5 to 0 eV": 1.64, "−0.3 to 0 eV": 0.62, "0 to 0.3 eV": 0.59, "0 to 1.5 eV": 0.74}, "shares_at_the_fermi_level_percent": {"Ni 3d": 69, "V 3d": 13, "Mn 3d": 6, "the rest": 13}, "states_at_the_fermi_level_per_eV_per_atom_of_its_element": {"V 3d": 0.8, "Mn 3d": 0.19, "Ni 3d": 0.49}}, "ground_state": {"method": "r²SCAN", "program": "our DFT code", "energy_above_hull_meV_per_atom": 9, "magnetic_order": "antiferromagnetic", "kind_of_order_is_decided_in_this_method": false}, "notes_on_the_results": {"notes": ["Within 1.5 eV of the Fermi level the density of states, per eV and atom and averaged over about 0.1 eV, is highest (2.67) at −1.30 eV. Within 1.5 eV of the Fermi level it is lowest (0.52) at +0.35 eV.", "The remaining notes are on the crystal's structure and ground state.", "The magnetic order is undecided, since the lowest states are too close to rank with confidence."]}, "run_times": {"this_property": ["Our DFT code, r²SCAN single point with density of states (24 atoms, 300 k-points, 1,444-point k-mesh for the density of states, spin-polarised): 79 s on 16 vCPUs (AMD EPYC)."]}}